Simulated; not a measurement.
{"formula": "BaZnSi", "space_group": "P6_3/mmc", "property": "Seebeck coefficient against doping and temperature", "of": {"carriers": "holes"}, "method": {"name": "Boltzmann equation at a constant relaxation time, on r²SCAN's bands with spin–orbit coupling", "program": "The DFT code and BoltzTraP2 26.3.1", "known_error": "In our tests on six undoped semimetals at 300 K, it had the wrong sign in four, and missed the measured coefficients by 9 to 177 μV/K. In later tests with the DFT code on ScAs and WSi₂, whose bands overlap by over 1 eV, it had the right signs, and missed their small coefficients by up to 7 μV/K. Our only test on a doped crystal whose bands overlap by over 0.1 eV in r²SCAN was Cu₃SbSe₄, which is really a semiconductor, and there it missed measured coefficients by up to 340 μV/K. Our checks add no k-points between the lines that a note describes, so a value can occasionally be off by several times what they show, above all where many bands cross near an edge, as in a supercell."}, "notes": ["Each mass is that of one parabolic band with as many holes and the same conductivity or Seebeck coefficient. Those are of the holes alone, and count the undoped crystal's own among them.", "The values without an axis are for grains of all orientations side by side.", "While one sign of carrier conducts, the coefficient depends on how the relaxation time changes with energy, and not on its length. The second set of values has scattering in proportion to the density of states, which in doped crystals missed measurements by more, nearly always falling short, and sometimes had the wrong sign. Among undoped semimetals it had the measured sign in CoSi, NbP, NbAs, TaAs and ScAs, but on r²SCAN's bands not in Fe₂VAl.", "Doping only moves the Fermi level in the static crystal's bands, which is crude at 10²¹ per cm³. Phonon drag and polarons are left out, and whether the crystal can be so doped or so heated isn't calculated."], "caution": "Some of these results are doubtful; see the notes after them.", "structure": {"cell": {"a": 4.351, "c": 9.844}, "sites": [["Ba", "2a", 0, 0, 0], ["Zn", "2c", "1/3", "2/3", 0.25], ["Si", "2d", "1/3", "2/3", 0.75]], "relaxed_in": "r²SCAN", "starting_structure": "a measured one from the Crystallography Open Database"}, "values": {"net_doping_per_cm3": [1e+18, 1e+19, 1e+20, 1e+21], "seebeck_coefficient_microvolt_per_K": {"300 K": [-2, -2, -2, 4], "600 K": [-2, -1, -1, 11], "900 K": [2, 2, 4, 20]}, "seebeck_coefficient_with_scattering_by_density_of_states_microvolt_per_K": {"300 K": [1, 1, 0, -7], "600 K": [3, 3, 2, 1], "900 K": [9, 9, 9, 7]}, "seebeck_coefficient_by_axis_microvolt_per_K": {"a": {"300 K": [2, 2, 2, 8], "600 K": [6, 6, 7, 18], "900 K": [13, 13, 14, 29]}, "c": {"300 K": [-30, -30, -31, -48], "600 K": [-56, -56, -58, -79], "900 K": [-74, -74, -76, -86]}}, "conductivity_over_relaxation_time_1e18_per_ohm_m_s": {"300 K": [89, 89, 89, 89], "600 K": [90, 90, 90, 92], "900 K": [93, 93, 93, 97]}, "conductivity_over_relaxation_time_by_axis_1e18_per_ohm_m_s": {"a": {"300 K": [120, 120, 120, 120], "600 K": [120, 120, 120, 130], "900 K": [120, 120, 120, 140]}, "c": {"300 K": [33, 33, 32, 18], "600 K": [34, 33, 32, 19], "900 K": [34, 34, 33, 21]}}, "undoped_seebeck_coefficient_microvolt_per_K": {"300 K": -2, "600 K": -2, "900 K": 2}, "undoped_seebeck_coefficient_with_scattering_by_density_of_states_microvolt_per_K": {"300 K": 1, "600 K": 3, "900 K": 9}, "undoped_seebeck_coefficient_by_axis_microvolt_per_K": {"a": {"300 K": 2, "600 K": 6, "900 K": 13}, "c": {"300 K": -30, "600 K": -56, "900 K": -74}}, "undoped_conductivity_over_relaxation_time_1e18_per_ohm_m_s": {"300 K": 89, "600 K": 90, "900 K": 93}, "undoped_conductivity_over_relaxation_time_by_axis_1e18_per_ohm_m_s": {"a": {"300 K": 120, "600 K": 120, "900 K": 120}, "c": {"300 K": 33, "600 K": 34, "900 K": 34}}, "undoped_carriers_of_each_sign_per_cm3": {"300 K": 6.9e+20, "600 K": 7.4e+20, "900 K": 8.4e+20}, "fermi_level_below_the_valence_band_top_eV": {"300 K": [0.49, 0.49, 0.5, 0.61], "600 K": [0.49, 0.49, 0.5, 0.61], "900 K": [0.49, 0.5, 0.51, 0.61]}, "conductivity_mass_in_electron_masses": {"300 K": [0.39, 0.39, 0.4, 0.53], "600 K": [0.42, 0.42, 0.43, 0.54], "900 K": [0.46, 0.46, 0.47, 0.55]}, "seebeck_mass_in_electron_masses": {"300 K": [0.52, 0.52, 0.52, 0.76], "600 K": [0.59, 0.59, 0.6, 0.86], "900 K": [0.7, 0.7, 0.72, 0.94]}, "highest_power_factor_over_relaxation_time_1e10_W_per_m_K2_s": {"300 K": 0.15, "600 K": 1.2, "900 K": 4.0}, "doping_at_that_power_factor_per_cm3": {"300 K": 1e+21, "600 K": 1e+21, "900 K": 1e+21}, "seebeck_coefficient_at_that_power_factor_microvolt_per_K": {"300 K": 4, "600 K": 11, "900 K": 20}, "overlap_of_these_bands_eV": 0.78}, "ground_state": {"method": "r²SCAN", "program": "dft", "energy_above_hull_meV_per_atom": 0, "magnetic_order": "none"}, "notes_on_the_results": {"notes": ["The undoped crystal's own electrons and holes change the coefficient by 10 μV/K or more up to 10²¹ per cm³ at 300 K, up to 10²¹ at 600 K and up to 10²¹ at 900 K, and the second set's often at heavier doping and lower temperature too. Those values, of which some even have their sign reversed, hang on the overlap, and on giving electrons and holes the same relaxation time. r²SCAN can close a real gap. HSE06 gives these bands no gap.", "The bands have an overlap of 0.78 eV, against an overlap of 0.78 eV without spin–orbit coupling. A narrow gap or an overlap can change much with the method, and these results with it.", "Within 0.3 eV of their top, the valence bands have maxima at a point near k = (0, 0, 0.08) (2 valleys). Here k is in the reciprocal axes of the conventional cell. Valleys with a barrier of under 15 meV between them count as one. Where two bands cross, the interpolation can make the crossing look like a valley.", "The sums count the calculated bands' states within 1.2 eV of the band edges, with BoltzTraP2's limit on the Fermi function's argument (fd._FD_XMAX) set to 60. For the second set, our script finds the mean squared velocity at each energy in bins of 0.005 meV, on up to eight randomly shifted k-meshes.", "BoltzTraP2 interpolated the bands from 1,709 k-points that symmetry leaves distinct, and misses further points in and around the overlap by about 2 meV. The crystal's lattice planes lie up to 9.8 Å apart, so each k-point near a band edge was put on a line of 16 across the zone, at right angles to those planes. As a check, the sums were repeated with lines of half as many, and with a Fourier series that is smoother from one line to the next, and on a coarser mesh of the interpolated bands, each time with other random shifts. That changes the given tables of Seebeck coefficients and conductivities by 1% or less, with a coefficient's size taken as at least 86 μV/K and at most 500.", "If the real crystal has a gap, even HSE06 may leave it too narrow or closed, since the structure was relaxed without one, which can move the bonds that set it.", "The undoped values hang on the overlap, and the coefficient above all on the assumption that electrons and holes have the same relaxation time. At 300 and 600 K the two sets disagree even in its sign, so the bands alone don't settle it.", "The highest power factor is sought among the dopings of 10¹⁷ to 10²¹ per cm³ that give the coefficient the carriers' own sign, and leave the Fermi level within 0.5 eV of the overlap. At 300, 600 and 900 K it is still rising at one of those limits. At 300, 600 and 900 K its coefficient is under 100 μV/K in size, so the carriers' own conduction of heat would leave a poor thermoelectric."]}, "run_times": {"this_property": ["r²SCAN+SOC single point with band energies, 4 runs (6 atoms, 500 k-points): from 10 s (bands at 36 k-points) to 34 s (bands at 240 k-points) on 16 vCPUs (AMD EPYC), summing to 78 s.", "r²SCAN+SOC single point with band energies, 5 runs (6 atoms, 500 k-points): from 45 s (bands at 211 k-points) to 2.8 min (bands at 210 k-points) on 4 vCPUs (Intel Xeon), summing to 8.2 min.", "BoltzTraP2, band interpolation and Boltzmann transport, 4 runs (6 atoms, 8 bands): from 47 s to 1.8 min (both of those: 1,709 irreducible k-points) on 4 vCPUs (AMD EPYC), summing to 5.1 min.", "BoltzTraP2, band interpolation and search for valleys (6 atoms, 8 bands, 664 irreducible k-points): 25 s on 4 vCPUs (AMD EPYC).", "Together these used 76 vCPU-minutes."]}}